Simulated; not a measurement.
{"formula": "LiEuH3", "space_group": "Pm-3m", "property": "relaxed structure and formation energy", "method": {"name": "r²SCAN", "program": "dft", "known_error": "On compounds other than oxides and halides in our tests, it missed measured formation enthalpies by 0.06 eV per atom and volumes by 1.6% on average. Its competing phases and elements may have used any of our builds. Put on one zero, their energies agreed within 0.13 meV per atom in nine of ten, but about one magnetic run in fifty ended in another state."}, "notes": ["A learned potential took the relaxation's first steps, and DFT finished it. No distortion of lower symmetry was looked for, except any that an order of spins or orbitals brings, so the crystal may be unstable against one.", "The hull is built from a list of measured and predicted phases of these elements, in the same method. Most of those were relaxed by a learned potential and then loosely by DFT, which in a few left the potential's cell as it was.", "The states at the Fermi level are averaged over about 0.1 eV.", "The formation energy leaves out zero-point energy, which matters with so much hydrogen.", "The formation energy is relative to bcc Li, distorted bcc Eu (antiferromagnetic in r²SCAN) and H₂ molecules.", "Our list of phases has no other structure of this formula, so none was compared.", "r²SCAN can make the volume of a compound of divalent Eu 5% too small.", "r²SCAN can choose the wrong magnetic order in a metal."], "caution": "Some of these results are doubtful; see the notes after them.", "structure": {"cell": {"a": 3.72}, "sites": [["Li", "1a", 0, 0, 0], ["Eu", "1b", 0.5, 0.5, 0.5], ["H", "3d", 0.5, 0, 0]], "relaxed_in": "r²SCAN", "before_relaxation": {"source": "a measured one, of the deuterated compound, from the Crystallography Open Database", "space_group": "Pm-3m", "cell": {"a": 3.787}, "sites": [["Li", "1a", 0, 0, 0], ["Eu", "1b", 0.5, 0.5, 0.5], ["H", "3d", 0.5, 0, 0]]}}, "values": {"formation_energy_eV_per_atom": -0.605, "energy_above_hull_meV_per_atom": 0, "cohesive_energy_eV_per_atom": 2.76, "band_gap_eV": 0.0, "states_at_fermi_level_per_eV_per_atom": 0.04, "unenhanced_sommerfeld_coefficient_mJ_per_K2_per_mol_of_atoms": 0.1, "density_g_per_cm3": 5.22, "volume_Å3_per_atom": 10.29, "magnetic_order": "ferromagnetic", "kind_of_order_is_decided_in_this_method": true, "net_moment_μB_per_formula_unit": 7.0, "dimensions_of_bonding": 3, "is_polar": false, "nearest_neighbours_Å": {"Li–H": 1.86, "Eu–H": 2.63}, "neighbours": {"Li": "6 H at 1.86 Å [LiH₆ octahedron]", "Eu": "12 H at 2.63 Å, 8 Li at 3.22 Å and 6 Eu at 3.72 Å [EuH₁₂ cuboctahedron]", "H": "2 Li at 1.86 Å (180° apart) and 4 Eu at 2.63 Å"}, "shortest_distances_of_other_pairs_Å": {"Li–Li": 3.72}, "lowest_mixture_of_other_formulas": [{"formula": "EuH2", "space_group": "Pnma", "share_of_atoms": 0.6, "formation_energy_eV_per_atom": -0.683, "structure_is_from": "the Materials Project"}, {"formula": "LiH", "space_group": "Fm-3m", "share_of_atoms": 0.4, "formation_energy_eV_per_atom": -0.468, "structure_is_from": "the Materials Project"}], "energy_above_that_mixture_meV_per_atom": -8}, "measured": ["Measured at an unlisted temperature: a = 3.787 Å (Journal of Alloys and Compounds 299, 16, 2000; COD 1521435). That crystal had deuterium in place of hydrogen. The relaxed volume is 5.2% smaller.", "The measured hyperfine field of its Eu atoms is 25.1 T, extrapolated to 0 K, by ¹⁵¹Eu Mössbauer spectroscopy (Chien and Greedan, Physics Letters A, 1971).", "Measured: volume 10.87 Å³/atom (diffraction)."], "notes_on_the_results": {"notes": ["Its volume ends 5% smaller than in the measured structure from which it began, which is beyond the usual error.", "Through its 6 H, Li shares faces with 8 Eu, and corners with 6 Li (Li–H–Li 180°). Through its 12 H, Eu shares faces with 8 Li and 6 Eu, and corners with 12 Eu.", "The relaxed crystal is itself among the listed phases, one from the Materials Project, and the Materials Project or the COD lists a sample in its space group.", "It has no gap, as the valence and conduction bands overlap, by at least 0.50 eV. r²SCAN puts europium's filled 4f states too high, which often closes a gap, and then makes its magnetic order unreliable. In that functional the crystal's electrons nearly fill whole bands, so the real one may well be a semiconductor."]}, "run_times": {"relaxation_and_ground_state": ["r²SCAN single point, 8 runs (spin-polarised): from 5 s (5 atoms, 256 k-points) to 9 s (5 atoms, 13×13×13 k-mesh) on 4 vCPUs (AMD EPYC), summing to 60 s.", "r²SCAN single point, 3 runs (spin-polarised): from 5 s (20 atoms, 256 k-points, light settings) to 11 s (20 atoms, 512 k-points) on 16 vCPUs (AMD EPYC), summing to 23 s.", "r²SCAN relaxation (5 atoms, 686 k-points, spin-polarised, 4 steps): 11 s on 4 vCPUs (Intel Xeon).", "r²SCAN relaxation (10 atoms, 968 k-points, spin-polarised, 5 steps): 9 s on 16 vCPUs (AMD EPYC).", "r²SCAN single point with band energies, 2 runs (5 atoms, 2,048 k-points, spin-polarised): 8 s (bands at 8 k-points) and 16 s (bands at 146 k-points) on 4 vCPUs.", "r²SCAN single point with band energies (5 atoms, 2,048 k-points, bands at 489 k-points, spin-polarised): 7 s on 16 vCPUs (AMD EPYC).", "Together these used 17 vCPU-minutes."]}}